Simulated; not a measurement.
{"film": "amorphous SrTiO₃", "guest": "Ru", "charge": "+2", "method": "Plane-wave PAW DFT in our DFT code, at Γ, in fixed periodic cells with one added atom of the guest. Many starts were proposed by a learned potential, and r²SCAN found every structure here, with a cutoff of 330 eV, coarse grids and a held total spin. Energies are single points at those structures, with a free spin and the program's search for lower electronic states, in r²SCAN, r²SCAN+rVV10 and PBEsol at 570 eV, and in HSE06 and DD-PBE0 at 510 eV. (The cutoffs are smooth, and the program's warnings quote their upper ends, 10% higher.) Another method may prefer another site, spin or path than r²SCAN's. DD-PBE0 is PBE0 with 1/ε∞ of exact exchange, here 0.26. A full shell with a wide gap was tested for a magnetic state only in r²SCAN. There is no spin–orbit coupling, and no thermal or zero-point term. A cell's highest filled and lowest empty Kohn–Sham levels are given where they lie at the guest, shifted for its images, which can put them outside the gap.", "cells": "The film is modelled by 6 periodic cells, with no surface, which were chosen from 8 for a low energy and a wide gap. First the learned potential PET-MAD-S 1.6 quenched them from the melt at a median rate of about 60 K/ps, with springs to keep hot anions from pairing. r²SCAN, in an earlier build of our DFT code, then aged each by keeping whichever of over 100 local disturbances lowered it, and r²SCAN+rVV10 relaxed it to zero stress. This record uses 2 of them.", "check_against_measurements": "This film and charge haven't been checked. In the method's main check, which it missed, singly charged ions' barriers in SiO₂ and As₂Se₃ were about a quarter too low. Six looser comparisons were from 56% too low to 31% too high, and four disputed or doubtful measurements were missed by factors of 2 to 9.", "known_errors": "Cells' barriers scatter by a median 21% of their mean. A missed chain leaves a barrier too high, and a missed site too low. Searched twice as hard from another seed, 11 barriers under 2.8 eV moved by a mean of 7% (37% at worst). Higher ones are usually too high: 11 moved by a mean of 12% (39% at worst), mostly downwards. The RPA, at r²SCAN's structures, differed from 113 full shells' barriers by a mean of 4%, and VASP's r²SCAN from 14 barriers by 1%. In cells four times as large, 9 barriers at charge +1 moved by a mean of 1.4%, and 3 other saddles weren't found again. Real films have rarer and deeper traps, and other defects, than a few small cells do.", "film_alone": {"atoms_in_a_cell": {"O": 63, "Sr": 21, "Ti": 21}, "density_g_per_cm3": 4.22, "r²SCAN_permittivity_at_Γ_as_a_median_of_three_cells": {"static": 15.32, "optical": 3.8}, "gap_at_Γ_eV": {"r²SCAN": 3.57, "r²SCAN+rVV10": 3.56, "PBEsol": 3.17, "HSE06": 4.8, "DD-PBE0": 5.67}}, "definitions": "A cell's barrier is the highest top on the lowest chain of hops found that takes the guest from its lowest site to a site at least 10 Å away, and counts from the lowest site. The search, in r²SCAN, pulled the guest from the low sites in many directions, ran elastic bands between some of them, converged the saddles that mattered, and relaxed to both sides of each. The other methods were run only at the first site and r²SCAN's one or two highest tops, so they can miss their own highest. It's that atom's own barrier, with no field and no other defect. The charge is the whole cell's, and the barrier has no correction for its images. The film's strain energy is that of its atoms as they stand, with the guest taken away, over the untouched film. Its lasting change compares the last site with the first, each emptied and relaxed. Two of the film's atoms count as bonded up to 0.33 Å over their covalent radii's sum, unless both are Si, Ge, B or P and they share two or more N, O or C neighbours. A bond is listed as broken or made only if their distance also changes by over 0.5 Å, and a metal's contacts with metals, Si or Ge aren't listed.", "this_charge's_mean_energy_over_the_stablest_at_mid-gap_eV": {"r²SCAN": 0.0, "HSE06": 0.0}, "mean_barrier_eV": {"r²SCAN": 3.02, "r²SCAN+rVV10": 3.04, "PBEsol": 2.73, "HSE06": 2.96, "DD-PBE0": 2.98}, "methods_spread_percent_of_r²SCAN's": 10, "methods_agree_on_the_cells'_order": true, "rates": {"about": "log₁₀ of the rate a second of such a move, from each method's mean barrier, with an assumed prefactor of 10¹³ a second, no field, and the film and the charge unchanged. An error of 0.2 eV is 1.5 powers of ten at 400 °C.", "100 °C": {"r²SCAN": -27.8, "r²SCAN+rVV10": -28.1, "PBEsol": -23.9, "HSE06": -27.0, "DD-PBE0": -27.2, "r²SCAN's_slowest_and_fastest_cells": [-32.2, -23.2]}, "400 °C": {"r²SCAN": -9.6, "r²SCAN+rVV10": -9.8, "PBEsol": -7.4, "HSE06": -9.2, "DD-PBE0": -9.3, "r²SCAN's_slowest_and_fastest_cells": [-12.1, -7.1]}}, "by_cell": {"cell 1": {"search": "10 paths that a learned potential proposed, 201 pulls and 20 bands met 206 sites and 36 converged saddles, in 13,773 force calls, of which the last 5,044 gained little or nothing.", "barrier_eV": {"r²SCAN": 3.35, "r²SCAN+rVV10": 3.38, "PBEsol": 2.85, "HSE06": 3.31, "DD-PBE0": 3.35, "r²SCAN in VASP 6.6.1": 3.34}, "r²SCAN": {"lowest_site": {"film's_bonds_changed": {"broken": {"Sr–O": 9}, "made": {"Sr–O": 8}}, "neighbours_Å": "O 1.99, O 2.01, O 2.04, O 2.08", "guest's_Bader_charge_e": 1.04, "cell's_moment_μB": 2.0, "guest's_Hirshfeld_moment_μB": 1.66, "highest_filled_level": {"over_the_film's_valence_edge_eV": 2.01, "share_on_the_guest": 0.74}, "film's_strain_energy_eV": 4.15, "atoms_within_3.6_Å_of_the_guest_xyz": "O 1.79 -0.77 0.44; O -1.80 0.40 -0.79; O 0.06 -0.94 -1.80; O -0.09 0.76 1.94; Ti -1.43 0.14 -2.70; Ti 1.95 -2.54 -0.25; Ti -0.76 -0.47 3.17; Sr -1.64 -2.70 -0.97; O 0.42 -3.29 0.31; O -1.70 -1.76 2.39; Ti 1.59 -0.39 -3.02; Sr -2.02 2.83 -0.93"}, "highest_top": {"distance_from_the_lowest_site_Å": 4.7, "film's_bonds_changed_since_then": {"broken": {"Sr–O": 11, "Ti–O": 1}, "made": {"Sr–O": 9}}, "neighbours_Å": "O 1.85, O 1.96, O 1.97, Ti 2.43", "guest's_Bader_charge_e": 0.94, "cell's_moment_μB": 2.0, "guest's_Hirshfeld_moment_μB": 1.47, "highest_filled_level": {"over_the_film's_valence_edge_eV": 0.95, "share_on_the_guest": 0.48}, "lowest_empty_level": {"over_the_film's_valence_edge_eV": 2.09, "share_on_the_guest": 0.65}, "film's_strain_energy_eV": 5.17, "atoms_within_3.6_Å_of_the_guest_xyz": "O 1.80 0.08 0.46; O -1.81 -0.16 0.72; O -0.35 -0.90 -1.72; Ti -0.64 -1.53 1.78; Sr 2.03 1.40 -1.52; O -1.22 2.33 1.24; O 1.03 -2.31 1.69; Ti -2.72 1.60 0.21; Ti 2.81 -1.55 1.18; Sr -2.71 -1.88 -1.06"}, "hops": [{"top_eV": 1.68, "neighbours_at_the_top_Å": "O 1.92, O 2.01, O 2.03, Sr 3.68", "next_site_eV": 1.13, "neighbours_there_Å": "O 1.92, O 2.00, O 2.10, O 2.11", "guest_moves_Å": 1.8, "film's_largest_move_Å": 1.6, "lesser_sites_passed": 1}, {"top_eV": 2.73, "neighbours_at_the_top_Å": "O 1.90, O 1.92, O 1.97, Sr 2.98", "next_site_eV": 1.48, "neighbours_there_Å": "O 1.94, O 1.96, O 2.01, O 2.01, Ti 2.48, Ti 2.61, Sr 2.90", "guest_moves_Å": 4.5, "film's_largest_move_Å": 1.0, "lesser_sites_passed": 3}, {"top_eV": 3.35, "neighbours_at_the_top_Å": "O 1.85, O 1.96, O 1.97, Ti 2.43", "next_site_eV": 0.55, "neighbours_there_Å": "O 2.00, O 2.00, O 2.04, O 2.06, Sr 3.31", "guest_moves_Å": 4.3, "film's_largest_move_Å": 0.9, "lesser_sites_passed": 2}, {"top_eV": 1.95, "neighbours_at_the_top_Å": "O 2.00, O 2.07, O 2.17, O 2.37", "next_site_eV": 1.75, "neighbours_there_Å": "O 1.96, O 2.05, O 2.07, O 2.11", "guest_moves_Å": 2.3, "film's_largest_move_Å": 0.7, "lesser_sites_passed": 4}, {"top_eV": 3.23, "neighbours_at_the_top_Å": "O 1.97, O 2.10, O 2.15, O 2.27", "next_site_eV": 1.21, "neighbours_there_Å": "O 1.97, O 1.97, O 2.05, O 2.12, Sr 3.06", "guest_moves_Å": 3.2, "film's_largest_move_Å": 1.0, "lesser_sites_passed": 1}, {"top_eV": 1.94, "neighbours_at_the_top_Å": "O 2.01, O 2.09, O 2.15, O 2.18, O 2.23, Sr 2.90", "next_site_eV": 0.52, "neighbours_there_Å": "O 1.90, O 2.04, O 2.05, O 2.06, Sr 3.01", "guest_moves_Å": 2.0, "film's_largest_move_Å": 1.9, "lesser_sites_passed": 2}], "film's_bonds_changed_at_the_end": {"broken": {"Ti–O": 3, "Sr–O": 14}, "made": {"Sr–O": 14, "Ti–O": 5}}, "lasting_change_in_the_film_eV": 0.96}}, "cell 2": {"search": "9 paths that a learned potential proposed, 301 pulls and 15 bands met 176 sites and 36 converged saddles, in 14,765 force calls, of which the last 5,201 gained little or nothing.", "barrier_eV": {"r²SCAN": 2.68, "r²SCAN+rVV10": 2.7, "PBEsol": 2.6, "HSE06": 2.6, "DD-PBE0": 2.61}, "r²SCAN": {"lowest_site": {"film's_bonds_changed": "none", "neighbours_Å": "O 2.02, O 2.02, O 2.05, O 2.13, O 2.17", "guest's_Bader_charge_e": 1.11, "cell's_moment_μB": 0.0, "guest's_Hirshfeld_moment_μB": 0.01, "highest_filled_level": {"over_the_film's_valence_edge_eV": 1.08, "share_on_the_guest": 0.66}, "lowest_empty_level": {"over_the_film's_valence_edge_eV": 2.57, "share_on_the_guest": 0.5}, "film's_strain_energy_eV": 2.11, "atoms_within_3.6_Å_of_the_guest_xyz": "O -1.24 -1.16 1.08; O 0.43 -1.59 -1.17; O 1.56 -0.51 1.24; O -0.52 1.27 1.64; O 0.71 1.26 -1.61; Ti 0.14 -0.82 2.52; Ti 1.04 -0.44 -2.48; Ti -2.31 0.44 1.68; O -2.82 1.25 0.04; Sr -0.34 3.12 0.00"}, "highest_top": {"distance_from_the_lowest_site_Å": 9.1, "film's_bonds_changed_since_then": {"broken": {"Sr–O": 9, "Ti–O": 2}, "made": {"Sr–O": 7}}, "neighbours_Å": "O 1.86, O 1.94, O 1.96, Sr 2.89, Sr 3.06", "guest's_Bader_charge_e": 0.99, "cell's_moment_μB": 0.0, "guest's_Hirshfeld_moment_μB": 0.01, "highest_filled_level": {"over_the_film's_valence_edge_eV": 1.37, "share_on_the_guest": 0.64}, "lowest_empty_level": {"over_the_film's_valence_edge_eV": 2.57, "share_on_the_guest": 0.46}, "film's_strain_energy_eV": 3.6, "atoms_within_3.6_Å_of_the_guest_xyz": "O -0.76 1.51 -0.77; O 0.16 -1.46 -1.27; O 1.84 0.17 0.65; O -2.50 -1.08 0.06; Sr -1.18 -0.53 2.59; Sr 2.23 0.16 -2.08; Ti 1.82 1.34 2.10; Sr -2.19 -0.29 -2.27; O 0.54 -2.46 2.05; Ti 0.07 2.63 -2.10; Sr 1.80 -2.92 0.01; O -2.85 1.14 1.52; O 0.54 1.00 3.26; O 0.31 1.24 -3.28"}, "hops": [{"top_eV": 2.15, "top_is": "the highest point of a pull or a band, as no saddle converged", "neighbours_at_the_top_Å": "O 1.98, O 2.07, O 2.23, O 2.26, O 2.50", "next_site_eV": 1.0, "neighbours_there_Å": "O 2.04, O 2.06, O 2.10, O 2.19, O 2.20", "guest_moves_Å": 2.4, "film's_largest_move_Å": 1.1, "lesser_sites_passed": 1}, {"top_eV": 2.28, "neighbours_at_the_top_Å": "O 1.89, O 1.95, O 2.08, Sr 2.79, Sr 2.84", "next_site_eV": 0.38, "neighbours_there_Å": "O 2.04, O 2.06, O 2.14, O 2.17, O 2.17, O 2.46", "guest_moves_Å": 4.2, "film's_largest_move_Å": 0.6, "lesser_sites_passed": 2}, {"top_eV": 1.7, "neighbours_at_the_top_Å": "O 2.06, O 2.06, O 2.08, O 2.11, O 2.14, Ti 2.48, O 2.61", "next_site_eV": 0.46, "neighbours_there_Å": "O 2.03, O 2.04, O 2.04, O 2.13, O 2.19, O 2.31, Ti 2.47", "guest_moves_Å": 1.6, "film's_largest_move_Å": 1.2, "lesser_sites_passed": 1}, {"top_eV": 1.64, "top_is": "the highest point of a pull or a band, as no saddle converged", "neighbours_at_the_top_Å": "O 2.05, O 2.11, O 2.13, O 2.17, O 2.39, O 2.58, Sr 2.96", "next_site_eV": 1.24, "neighbours_there_Å": "O 2.08, O 2.13, O 2.15, O 2.17, O 2.17, O 2.20, Ti 2.49, Sr 2.90", "guest_moves_Å": 2.6, "film's_largest_move_Å": 1.9, "lesser_sites_passed": 2}, {"top_eV": 2.68, "neighbours_at_the_top_Å": "O 1.86, O 1.94, O 1.96, Sr 2.89, Sr 3.06", "next_site_eV": 1.85, "neighbours_there_Å": "O 1.96, O 2.00, O 2.04, O 2.18, O 2.30, Sr 2.78, Sr 2.89", "guest_moves_Å": 2.8, "film's_largest_move_Å": 2.3, "lesser_sites_passed": 3}, {"top_eV": 1.8, "neighbours_at_the_top_Å": "O 1.91, O 1.95, O 2.00, O 2.29, Sr 2.79, Sr 2.83", "next_site_eV": 1.7, "neighbours_there_Å": "O 1.92, O 1.94, O 1.99, O 2.31, Sr 2.76, Sr 2.85", "guest_moves_Å": 0.3, "film's_largest_move_Å": 1.1}], "film's_bonds_changed_at_the_end": {"broken": {"Sr–O": 8, "Ti–O": 1}, "made": {"Sr–O": 8}}, "lasting_change_in_the_film_eV": 0.0}}}, "doubts": ["Some of these results are doubtful; see the notes after them."], "notes_on_the_results": {"doubts": ["At the highest top in cell 1, the state in PBEsol has a moment of about 0 μB, but the structure was found with 2.", "In cell 1 the guest leaves the film damaged, so a lower way probably exists, which may be a collective one."]}, "run_times": ["further relaxations at one charge, in r²SCAN at the searches' cutoff, in our DFT code, 2 runs (106 atoms): 119 to 263 s each on one H100.", "a stretch of the search for hops, in r²SCAN at the searches' cutoff, in our DFT code, 4 runs (106 atoms): 503 to 2,205 s each on one H100.", "searches for saddles and their ends with a learned potential, and not DFT, 4 runs (106 atoms): 735 to 774 s each on one shared H100.", "saddles from proposed paths, in r²SCAN at the searches' cutoff, in our DFT code, 2 runs (106 atoms): 246 to 560 s each on one H100.", "bands that could complete a lower chain, in r²SCAN at the searches' cutoff, in our DFT code, 2 runs (106 atoms): 69 to 170 s each on one H100.", "single points in r²SCAN, with the search for lower states, in our DFT code, 7 runs (105 to 106 atoms): 102 to 2,595 s each on 8 vCPUs (AMD EPYC 9755).", "single points in r²SCAN, then r²SCAN+rVV10, then PBEsol, with the search for lower states, in our DFT code, 5 runs (106 atoms): 261 to 2,443 s each on 8 vCPUs (AMD EPYC 9755, Intel Xeon).", "single points in HSE06, then DD-PBE0, with the search for lower states, in our DFT code, 5 runs (106 atoms): 52 to 132 s each on one H100.", "relaxations of the film with the guest taken out, in r²SCAN at the searches' cutoff, in our DFT code, 2 runs (105 atoms): 327 to 592 s each on 4 vCPUs (AMD EPYC 9755)."]}